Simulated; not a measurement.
{"formula": "Sr2CaMoO6", "space_group": "P2_1/c", "property": "electric field gradients and quadrupole couplings", "method": {"name": "r²SCAN", "program": "dft", "known_error": "In our tests on 74 crystals, 83 quadrupole couplings of various elements lay typically 10% from the measured ones, and within 25% four times in five, though small ones can be far off."}, "notes": ["The gradients are for atoms at rest. Vzz is the tensor's principal value of largest size. A coupling is the size of eQVzz/h, for the isotope's tabulated quadrupole moment Q (Stone, IAEA, INDC(NDS)-0833, 2021). A site's number counts its element's sites in the structure's order.", "The remaining notes are on the crystal's structure and ground state.", "The gap in r²SCAN is typically 20 to 30% too narrow, by our tests."], "caution": "Some of these results are doubtful; see the notes after them.", "values": {"sites": {"Sr": {"Vzz_1e21_V_per_m2": -4.39, "asymmetry": 0.17, "isotope": "87Sr", "quadrupole_coupling_size_MHz": 32.4, "highest_NQR_line_MHz": 5.38}, "Ca": {"Vzz_1e21_V_per_m2": 0.54, "asymmetry": 0.71, "isotope": "43Ca", "quadrupole_coupling_size_MHz": 0.537, "highest_NQR_line_MHz": 0.109}, "Mo": {"Vzz_1e21_V_per_m2": -1.23, "asymmetry": 0.96, "isotope": "95Mo", "quadrupole_coupling_size_MHz": 0.656, "highest_NQR_line_MHz": 0.175}, "O1": {"Vzz_1e21_V_per_m2": -0.6, "asymmetry": 0.51, "Vzz_axis": "at 74° to its shortest bond (to Mo)", "isotope": "17O", "quadrupole_coupling_size_MHz": 0.374, "highest_NQR_line_MHz": 0.107}, "O2": {"Vzz_1e21_V_per_m2": -0.84, "asymmetry": 0.78, "Vzz_axis": "at 78° to its shortest bond (to Mo)", "isotope": "17O", "quadrupole_coupling_size_MHz": 0.519, "highest_NQR_line_MHz": 0.142}, "O3": {"Vzz_1e21_V_per_m2": -1.17, "asymmetry": 0.14, "Vzz_axis": "at 82° to its shortest bond (to Mo)", "isotope": "17O", "quadrupole_coupling_size_MHz": 0.722, "highest_NQR_line_MHz": 0.216}}}, "structure": {"cell": {"a": 5.749, "b": 5.87, "c": 9.979, "beta": 124.97}, "sites": [["Sr", "4e", 0.2582, 0.044, 0.7486], ["Ca", "2a", 0, 0, 0], ["Mo", "2d", 0.5, 0, 0.5], ["O", "4e", 0.1911, 0.0268, 0.2733], ["O", "4e", 0.2713, 0.6868, 0.04], ["O", "4e", 0.3645, 0.232, 0.0474]], "relaxed_in": "r²SCAN", "starting_structure": "a measured one from the Crystallography Open Database"}, "ground_state": {"method": "r²SCAN", "program": "dft", "energy_above_hull_meV_per_atom": 0, "magnetic_order": "none"}, "notes_on_the_results": {"notes": ["By Löwdin's projections, O1's p orbital along the axis of Vzz holds 1.66 electrons, and the two across it 1.64 each on average; O2's p orbital along the axis of Vzz holds 1.66 electrons, and the two across it 1.64 each on average; O3's p orbital along the axis of Vzz holds 1.67 electrons, and the two across it 1.64 each on average. These counts move charge from anions to cations, so they compare only between sites with like neighbours, and to about 0.03 electron. So small an imbalance says little about the gradient.", "Where the asymmetry is near 1, Vzz's sign and axis say little."]}, "run_times": {"this_property": ["r²SCAN single point with electric field gradients (20 atoms, 150 k-points): 7 s on 16 vCPUs (AMD EPYC).", "r²SCAN single point (20 atoms, 150 k-points): 7 s on 16 vCPUs (AMD EPYC).", "Together these used 3.7 vCPU-minutes."]}}